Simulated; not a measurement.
{"formula": "CaPd2P2", "space_group": "I4/mmm", "property": "dilute substitutional solute", "of": {"solute": "Si"}, "method": {"name": "r²SCAN supercell, relaxed in a fixed cell and corrected for its strain", "program": "dft", "known_error": "In pure non-magnetic metals, plain r²SCAN missed 22 measured heats of solution by 0.13 eV on average and up to 0.5, 32 changes of volume by 0.6 Å³ and up to 3.8, with transition metals' the worst, and 18 bindings with a vacancy by 0.07 eV and up to 0.2, and all three heats at saturation were 0.3 to 0.7 eV too high; no compound was checked."}, "notes": ["One atom of Si took the place of one of P or Pd or Ca in a supercell of 50 atoms that repeats every 9.3 Å, and the atoms were relaxed in the fixed cell. Each of three unlike sites was calculated."], "caution": "Some of these results are doubtful; see the notes after them.", "structure": {"cell": {"a": 4.143, "c": 9.705}, "sites": [["Ca", "2a", 0, 0, 0], ["Pd", "4d", 0, 0.5, 0.25], ["P", "4e", 0, 0, 0.3884]], "relaxed_in": "r²SCAN", "starting_structure": "a calculated one from the Materials Project"}, "values": {"replaces": "P", "heat_of_solution_from_its_element_eV": -0.39, "chemical_potential_of_the_replaced_atom_for_that_heat_from_its_element_eV": -0.46, "heat_of_solution_at_saturation_eV": 0.32, "change_of_volume_Å3_per_solute_atom": 1.5}, "ground_state": {"method": "r²SCAN", "program": "dft", "energy_above_hull_meV_per_atom": 0, "magnetic_order": "none"}, "notes_on_the_results": {"notes": ["Its heat of solution on P is −0.39 eV, counted from Si (space group Fd-3m), so dissolving it gives off heat. That is for the growth of the host that favours the solute most, with a chemical potential, counted from the element at 0 K, of −0.46 eV for P, in equilibrium with solid Ca₂Pd₄P₃ (structure by analogy). The heat would be 1.54 eV on Pd and 2.26 eV on Ca, in the growth that favours each. So those differences needn't be site preferences. The Si prefers the site of P to that of Pd by 2.07 eV where the host is grown poorest in P or Ca, and the site of P to that of Pd by 1.86 eV where it is poorest in Pd. At saturation the heat on P is 0.32 eV, with chemical potentials, counted from the elements at 0 K, of −0.63 eV for Si and −0.39 eV for P, in equilibrium with solid PdP₂ from the Materials Project, solid Ca₂Pd₃P₃ (structure by analogy) and solid Pd₂Si from the Materials Project. That heat depends on how stable solid Ca₂Pd₃P₃ really is, for which only a predicted structure was used. The higher the heat at saturation, the less dissolves.", "With the Si on P, relaxing moves the nearest atoms: 1 P by 0.04 Å inwards; 4 Pd by under 0.01 Å. The Si ends 0.08 Å off the site, and as nearest neighbours has 1 P at 2.21 Å and 4 Pd at 2.43 Å. By the cell's stress and the host's bulk modulus, each atom of Si would swell the crystal by 1.5 Å³, or 9% of a mean atom's volume. This state has no moments, and no run started with one on the solute.", "On Pd the Si would change the volume by +3.8 Å³, and has 4 P at 2.44 to 2.49 Å, 4 Pd at 2.50 to 3.23 Å and 1 Ca at 3.15 Å. On Ca it would change the volume by +0.5 Å³, ends 0.79 Å off the site, and has 2 P at 2.48 to 2.58 Å and 2 Pd at 2.62 Å.", "No site between the atoms was calculated. Each cell was relaxed again after the Si had been pushed 0.3 Å off its place, so that no symmetry could hold it. That lowered the cell's energy by 0.30 eV for the lone Si on Ca, and the results above are for that form. A lower form may still have been missed. Zero-point motion and the entropy of vibrations are left out.", "The remaining notes are on the crystal's structure and ground state.", "Learned potentials relaxed some other structures of this formula and put them higher, and DFT didn't calculate them, so one may still be lower."]}, "run_times": {"this_property": ["Choice of a supercell: 3 s on 16 vCPUs (AMD EPYC).", "r²SCAN single point, 11 runs: from 20 s (5 atoms, 2,000 k-points) to 4.1 min (50 atoms, 200 k-points) on 16 vCPUs (AMD EPYC), summing to 20 min.", "r²SCAN relaxation in a fixed cell, 10 runs (50 atoms, 3×3×3 k-mesh): from 33 s (4 steps) to 1.7 min (10 steps) on 16 vCPUs (AMD EPYC), summing to 11 min.", "Together these used 8.2 vCPU-hours.", "Its runs, timed or not, include those on the perfect crystal, but not any shared ones behind its elements' energies and its competing phases."]}}